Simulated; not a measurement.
{"formula": "Mg2FeTeO6", "space_group": "P1", "property": "relaxed structure and formation energy", "method": {"name": "r²SCAN+U (U = 2.5 eV on Fe)", "program": "dft", "known_error": "On oxides and halides with a U in our tests, it missed measured formation enthalpies by 0.03 eV per atom and volumes by 1% on average. Its competing phases and elements may have used any of our builds. Put on one zero, their energies agreed within 0.13 meV per atom in nine of ten, but about one magnetic run in fifty ended in another state."}, "notes": ["A learned potential took the relaxation's first steps, and DFT finished it. No distortion of lower symmetry was looked for, except any that an order of spins or orbitals brings, so the crystal may be unstable against one.", "The values with spin–orbit coupling rest on a further run, with no atom moved and the spins started along c. All the others leave it out.", "The hull is built from a list of measured and predicted phases of these elements, in the same method. Most of those were relaxed by a learned potential and then loosely by DFT, which in a few left the potential's cell as it was.", "The energies of the metals with a U, and of O₂, F₂ and Cl₂, each have a shift that is fitted to measured formation enthalpies.", "A label such as Mg1 counts that element's sites, in the structure's order.", "The formation energy is relative to hcp Mg, Fe's fitted energy, trigonal Te and O₂'s fitted energy.", "Our list of phases has no other structure of this formula, so none was compared.", "Its gap is called direct or indirect in the zone of the magnetic cell, which is twice as large as the crystal's primitive cell and folds its bands.", "In our tests on oxides, the gap in r²SCAN with a U missed measured ones by 0.5 eV on average, and was about as often too wide as too narrow.", "r²SCAN+U can choose the wrong magnetic order, or give one to a crystal that really has none."], "caution": "Some of these results are doubtful; see the notes after them.", "values": {"formation_energy_eV_per_atom": -2.079, "energy_above_hull_meV_per_atom": 61, "band_gap_eV": 1.52, "gap_is_direct": false, "least_direct_gap_eV": 1.53, "density_g_per_cm3": 5.03, "volume_Å3_per_atom": 10.83, "magnetic_order": "antiferromagnetic", "kind_of_order_is_decided_in_this_method": true, "net_moment_μB_per_formula_unit": 0.0, "formation_energy_with_spin_orbit_eV_per_atom": -2.072, "band_gap_with_spin_orbit_eV": 1.53, "dimensions_of_bonding": 3, "is_polar": true, "nearest_neighbours_Å": {"Te–O": 1.92, "Fe–O": 2.01, "Mg–O": 2.01}, "neighbours": {"Mg1": "6 O at 2.04 to 2.25 Å [MgO₆ octahedron, uneven bonds, angles 72 to 106°]", "Mg2": "6 O at 2.01 to 2.18 Å [MgO₆ octahedron, angles 79 to 105°]", "Fe": "6 O at 2.01 to 2.31 Å [FeO₆ octahedron, uneven bonds, angles 78 to 104°]", "Te": "6 O at 1.92 to 1.96 Å [TeO₆ octahedron, angles 83 to 97°]", "O1, O2, O3, O4 and O5": "1 Te at 1.92 to 1.95 Å, 2 Mg at 2.01 to 2.20 Å and 1 Fe at 2.08 to 2.31 Å", "O6": "1 Te at 1.96 Å, 1 Fe at 2.01 Å and 2 Mg at 2.03 and 2.25 Å"}, "shortest_distances_of_other_pairs_Å": {"Mg–Fe": 2.93, "Mg–Mg": 3.68}, "lowest_mixture_of_other_formulas": [{"formula": "Mg3TeO6", "space_group": "R-3", "share_of_atoms": 0.5, "formation_energy_eV_per_atom": -2.425, "structure_is_from": "the Materials Project"}, {"formula": "Mg2Te3O8", "space_group": "C2/c", "share_of_atoms": 0.217, "formation_energy_eV_per_atom": -1.833, "structure_is_from": "the Materials Project"}, {"formula": "Fe2O3", "space_group": "R-3c", "share_of_atoms": 0.167, "formation_energy_eV_per_atom": -1.703, "structure_is_from": "the Materials Project"}, {"formula": "MgFe2O4", "space_group": "P4_122", "share_of_atoms": 0.117, "formation_energy_eV_per_atom": -2.111, "structure_is_from": "the Materials Project"}], "energy_above_that_mixture_meV_per_atom": 61}, "structure": {"cell": {"a": 5.156, "b": 5.18, "c": 5.507, "alpha": 117.1, "beta": 91.07, "gamma": 119.43}, "sites": [["Mg", "1a", 0, 0, 0], ["Mg", "1a", 0.4911, 0.9807, 0.4755], ["Fe", "1a", 0.2818, 0.5599, 0.8455], ["Te", "1a", 0.7951, 0.5859, 0.3857], ["O", "1a", 0.0569, 0.4746, 0.1795], ["O", "1a", 0.1736, 0.0466, 0.6515], ["O", "1a", 0.4223, 0.1193, 0.1815], ["O", "1a", 0.5995, 0.7678, 0.6544], ["O", "1a", 0.6901, 0.7505, 0.1725], ["O", "1a", 0.8855, 0.472, 0.6578]], "relaxed_in": "r²SCAN+U (U = 2.5 eV on Fe)", "before_relaxation": {"source": "a calculated one from the Alexandria database", "space_group": "P1", "cell": {"a": 5.223, "b": 5.241, "c": 5.575, "alpha": 117.21, "beta": 90.9, "gamma": 119.51}, "sites": [["Mg", "1a", 0, 0, 0], ["Mg", "1a", 0.491, 0.982, 0.4769], ["Fe", "1a", 0.282, 0.5611, 0.8461], ["Te", "1a", 0.7947, 0.5864, 0.3856], ["O", "1a", 0.0584, 0.4764, 0.1789], ["O", "1a", 0.1732, 0.0483, 0.6523], ["O", "1a", 0.4213, 0.1174, 0.1807], ["O", "1a", 0.5987, 0.7688, 0.655], ["O", "1a", 0.6897, 0.7519, 0.1729], ["O", "1a", 0.8842, 0.473, 0.6576]]}}, "notes_on_the_results": {"notes": ["Through its 6 O, Mg1 shares a face with 1 Te, edges with 3 Fe, and corners with 6 Mg (Mg–O–Mg 124 to 134°) and 3 Te. Through its 6 O, Mg2 shares a face with 1 Fe, edges with 3 Te, and corners with 6 Mg (Mg–O–Mg 124 to 134°) and 3 Fe. Through its 6 O, Fe shares a face with 1 Mg, edges with 3 Mg, and corners with 3 Mg and 6 Te. Through its 6 O, Te shares a face with 1 Mg, edges with 3 Mg, and corners with 3 Mg and 6 Fe.", "Occupations of the d shells' natural orbitals, out of 1 for each spin, with U = 2.5 eV on Fe: Fe, majority 1.00 × 3, 0.99 × 2 and minority 0.98, 0.12, 0.08, 0.04, 0.03.", "The electrons with a U may settle in several states, and this is the lowest that a search found in this cell."]}, "run_times": {"relaxation_and_ground_state": ["The learned potential PET-OMat, first guess at the structure, which DFT may not use (10 atoms): 8 s on 4 vCPUs (Intel Xeon).", "r²SCAN+U single point, 10 runs: from 9 s (10 atoms, 100 k-points, light settings) to 34 s (10 atoms, 100 k-points, spin-polarised) on 4 vCPUs (AMD EPYC), summing to 3.4 min.", "r²SCAN+U single point, 8 runs (20 atoms, spin-polarised): from 9 s (40 k-points, light settings) to 36 s (196 k-points) on 16 vCPUs (AMD EPYC), summing to 1.9 min.", "r²SCAN+U search for the lowest filling of the orbitals, 2 runs (spin-polarised, light settings): 24 s (20 atoms, 12 k-points) and 30 s (10 atoms, 3×3×3 k-mesh) on 4 vCPUs (AMD EPYC).", "r²SCAN+U relaxation, 3 runs (10 atoms, spin-polarised): from 22 s (100 k-points, 7 steps) to 35 s (392 k-points, 2 steps) on 16 vCPUs (AMD EPYC), summing to 87 s.", "r²SCAN+U single point with band energies, 3 runs (20 atoms, spin-polarised): from 15 s (32 k-points, bands at 14 k-points) to 94 s (196 k-points, bands at 133 k-points) on 16 vCPUs (AMD EPYC), summing to 2.6 min.", "r²SCAN+U+SOC single point with band energies (20 atoms, 32 k-points, bands at 14 k-points): 2.9 min on 16 vCPUs (AMD EPYC).", "Together these used 2.7 vCPU-hours."]}}